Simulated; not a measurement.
{"formula": "LiSbOS", "space_group": "Pca2_1", "property": "Bader charges", "method": {"name": "r²SCAN+rVV10, with Bader's analysis of the density", "program": "our DFT code", "known_error": "In our tests on over 100 crystals, our DFT code's and VASP's mean charges of an element differed by 0.01 e in the median, and by about 0.3 e at most, in perchlorates, where our DFT code's match a calculation with all the electrons."}, "notes": ["A Bader charge is not an oxidation state: in a salt it's usually smaller, and in an alloy it also counts how the atoms share the space.", "Our own script averages the atoms' charges, and gives any maximum of the density on a bond between two like atoms of a non-metal or metalloid to those atoms.", "The values leave out spin–orbit coupling.", "The remaining notes are on the crystal's structure and ground state.", "The gap in r²SCAN+rVV10 is typically 20 to 30% too narrow, by our tests."], "values": {"mean_charges_e": {"Li": 0.9, "Sb": 1.48, "O": -1.4, "S": -0.98}, "mean_basin_volumes_Å3": {"Li": 3.4, "Sb": 24.1, "O": 18.1, "S": 28.6}}, "structure": {"cell": {"a": 5.817, "b": 9.221, "c": 5.526}, "sites": [["Li", "4a", 0.1295, 0.041, 0], ["Sb", "4a", 0.0023, 0.7041, 0.1203], ["O", "4a", 0.0754, 0.0945, 0.6556], ["S", "4a", 0.073, 0.7163, 0.6642]], "relaxed_in": "r²SCAN+rVV10", "starting_structure": "a calculated one from the Open Quantum Materials Database"}, "ground_state": {"method": "r²SCAN+rVV10", "program": "our DFT code", "energy_above_hull_meV_per_atom": 38, "magnetic_order": "none"}, "run_times": {"this_property": ["Our DFT code, r²SCAN+rVV10 single point with Bader charges (16 atoms, 120 k-points): 53 s on 4 vCPUs (Intel Xeon)."]}}